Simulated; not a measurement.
{"formula": "NiAuGe2", "space_group": "P-3m1", "property": "orbital make-up of the electronic states", "method": {"name": "r²SCAN, with Löwdin's projections of the states", "program": "our DFT code", "known_error": "In our tests on 61 crystals, our DFT code and VASP agreed within 0.05 eV on a centre and 1 point on a share nine times in ten, but another choice of orbitals often changes a share by 10 to 60% of itself, and typically moves a centre by 0.1 eV, or by 0.3 for an early metal's d and 0.7 for a metal's p."}, "notes": ["Our DFT code projects the states on free atoms' orbitals, made orthogonal by Löwdin's method, and our own script averages over energy, so counts and shares are approximate.", "A shell's centre is the mean energy of the middle 80% of its filled states, over all its element's atoms, and its marks are the means around their 10% and 90% points. Its count includes its share of the bonds, so a formally empty shell has one too.", "Energies are from the Fermi level, and states are counted down to −12 eV, or −17 for Ge 4s and Ge 4p. A shell may have gaps between its marks, so its centre is a mean and needn't be a level. Weight in a distant band can pull a mark far out, and the centre too.", "Densities of states are of both spins, and are converged to about 5%, except beside narrow peaks and in dips. Those at the Fermi level are averaged over about 0.1 eV, so beside a steep edge they take in its tail.", "The rest of the states lies in shells that aren't named, such as most elements' outer s, or in no orbital, as between the atoms. Most metals' empty p shells aren't projected on, so their neighbours' counts and shares take in part of that weight.", "These states are calculated without spin–orbit coupling, which would split Au 5d."], "values": {"filled_shells": {"Ni 3d": {"electrons_per_atom": 8.9, "centre_eV": -2.4, "lower_mark_eV": -4.3, "upper_mark_eV": -1.1}, "Au 5d": {"electrons_per_atom": 9.5, "centre_eV": -5.23, "lower_mark_eV": -6.6, "upper_mark_eV": -3.4}, "Ge 4s": {"electrons_per_atom": 1.6, "centre_eV": -8.8, "lower_mark_eV": -11.4, "upper_mark_eV": -3.0}, "Ge 4p": {"electrons_per_atom": 2.8, "centre_eV": -3.84, "lower_mark_eV": -7.9, "upper_mark_eV": -0.7}}, "states_at_the_fermi_level_per_eV_per_atom": 0.41, "mean_states_per_eV_per_atom_in_ranges_from_the_fermi_level": {"−1.5 to 0 eV": 0.5, "−0.3 to 0 eV": 0.52, "0 to 0.3 eV": 0.33, "0 to 1.5 eV": 0.35}, "shares_at_the_fermi_level_percent": {"Ge 4p": 45, "Ni 3d": 31, "Au 5d": 9, "Ge 4s": 8, "the rest": 7}, "states_at_the_fermi_level_per_eV_per_atom_of_its_element": {"Ni 3d": 0.51, "Au 5d": 0.16, "Ge 4s": 0.067, "Ge 4p": 0.37}}, "structure": {"cell": {"a": 3.788, "c": 5.214}, "sites": [["Ni", "1a", 0, 0, 0], ["Au", "1b", 0, 0, 0.5], ["Ge", "2d", "1/3", "2/3", 0.1943]], "relaxed_in": "r²SCAN", "starting_structure": "a calculated one, made by putting other elements into a structure from the Materials Project or the Crystallography Open Database and relaxing it with the learned potential PET-OMat"}, "ground_state": {"method": "r²SCAN", "program": "our DFT code", "energy_above_hull_meV_per_atom": 42, "magnetic_order": "none"}, "notes_on_the_results": {"notes": ["Within 1.5 eV of the Fermi level the density of states, per eV and atom and averaged over about 0.1 eV, is highest (0.60) at the lower end of that range. Within 1.5 eV of the Fermi level it is lowest (0.31) at the upper end of that range."]}, "run_times": {"this_property": ["Our DFT code, r²SCAN single point with density of states (4 atoms, 847 k-points, 5,200-point k-mesh for the density of states): 22 s on 4 vCPUs (AMD EPYC)."]}}